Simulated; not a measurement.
{"formula": "TmPtP", "space_group": "P-6m2", "property": "surface energy and work function", "of": {"face": "(1 0 -1 0)", "terminations": ["Tm, with Pt at 1.18 Å beneath it as cut", "P, with Pt at 1.18 Å beneath it as cut"]}, "method": {"name": "r²SCAN on a slab", "program": "our DFT code", "known_error": "In our r²SCAN tests, work functions were 0.2 eV too low on average and up to 0.7 (37 faces of 16 crystals), and five elements' mean surface energies within 21% of measurement; compounds' are untested."}, "notes": ["The surface stress is rough: in our test on one face of a metal, it went from 0.8 to 1.9 N/m with the mesh and the thickness.", "The cut breaks 25.7 Tm–P (3.03 Å), 12.8 Tm–Pt (3.03 Å) and 6.4 Pt–P (2.35 Å) bonds per nm², for the two new faces together.", "The slab's two sides differ, so its energy and stress are their means, and any pair of numbers is in the order of the terminations.", "The slab is bare and stoichiometric. A learned potential (PET-OMat) chose its cut and starting positions, from which r²SCAN relaxed it, with its middle held. A reconstruction may have been missed, and no other thickness was tried.", "The values leave out spin–orbit coupling.", "The remaining notes are on the crystal's structure and ground state.", "Tm is calculated as trivalent, with its 4f electrons held in the core, so their moment and levels are left out. Its PAW file is pslibrary's, regenerated with an added f projector that was set by agreement with VASP.", "The ground state's values with spin–orbit coupling are our DFT code's without it, plus the changes that VASP finds in r²SCAN, since our DFT code can't add it with our PAW files that hold 4f electrons in the core."], "caution": "The crystal's structure or ground state is in some doubt; see the notes after the results.", "structure": {"cell": {"a": 4.078, "c": 3.818}, "sites": [["Tm", "1a", 0, 0, 0], ["Pt", "1d", "1/3", "2/3", 0.5], ["P", "1f", "2/3", "1/3", 0.5]], "relaxed_in": "r²SCAN", "starting_structure": "a calculated one from the Materials Project", "slab": {"atoms": 24, "thickness_A": 14.1, "surface_cell": {"a": 5.59, "b": 5.59, "gamma": 86.2}}}, "values": {"mean_surface_energy_J_per_m2": 1.68, "work_function_eV": [3.25, 5.34], "mean_tensile_surface_stress_averaged_over_directions_N_per_m": 3.0, "outer_atoms_move_out_from_slab_middle_A": [{"Tm": -0.27}, {"P": -0.13}]}, "ground_state": {"method": "r²SCAN", "program": "our DFT code", "energy_above_hull_meV_per_atom": 0, "magnetic_order_without_4f_moments": "none"}, "notes_on_the_results": {"notes": ["Relaxing forms new P–P bonds of 2.24 Å, and doubles the face's cell.", "The remaining notes are on the crystal's structure and ground state.", "Only estimates put some other structures of this formula higher, so one may still be lower. They rest partly on a stored DFT result in VASP's r²SCAN, shifted by a fit to the scale of our DFT code's r²SCAN, and partly on a structure that a learned potential relaxed, and DFT didn't."]}, "run_times": {"this_property": ["The learned potential PET-OMat, first guess at the structure, which DFT may not use (3 atoms): 6 s on 4 vCPUs (AMD EPYC).", "The learned potential PET-OMat, screening and relaxations of candidate slabs, 3 runs (at most 112 atoms): from 19 s (1 face) to 80 s (12 faces) on 16 vCPUs (AMD EPYC), summing to 2.2 min.", "Our DFT code, r²SCAN relaxation in a fixed cell, 3 runs (cell with vacuum): from 41 s (24 atoms, 49 k-points, 5 steps) to 99 s (24 atoms, 54 k-points, 7 steps) on 16 vCPUs (Intel Xeon), summing to 3.2 min.", "Our DFT code, r²SCAN single point, 5 runs: from 16 s (6 atoms, 1,904 k-points) to 86 s (24 atoms, 100 k-points, cell with vacuum) on 16 vCPUs (Intel Xeon), summing to 4.6 min.", "Our DFT code, r²SCAN single point (3 atoms, 4,900 k-points): 2.9 min on 4 vCPUs (AMD EPYC).", "Together these used 2.9 vCPU-hours.", "These runs were for 3 cuts of its faces together."]}}